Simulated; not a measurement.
{"formula": "Na2Hg(CO3)2", "space_group": "R-3", "property": "electric field gradients and quadrupole couplings", "method": {"name": "r²SCAN", "program": "dft", "known_error": "These runs use's own PAW data, which differ from the ground state's."}, "notes": ["The gradients are for atoms at rest. Vzz is the tensor's principal value of largest size. A coupling is the size of eQVzz/h, for the isotope's tabulated quadrupole moment Q (Stone, IAEA, INDC(NDS)-0833, 2021).", "Spin–orbit coupling is left out, which can move the gradients at and beside Hg. In our tests it moved some heavy elements' by next to nothing, and Bi's in Bi₂Se₃ by over half.", "We haven't compared a gradient at Hg with measurement, so the known error doesn't cover it.", "The remaining notes are on the crystal's structure and ground state.", "The gap in r²SCAN is typically 20 to 30% too narrow, by our tests."], "caution": "Some of these results are doubtful; see the notes after them.", "values": {"sites": {"Na": {"Vzz_1e21_V_per_m2": -0.189, "asymmetry": 0.0, "isotope": "23Na", "quadrupole_coupling_size_MHz": 0.474, "highest_NQR_line_MHz": 0.237}, "Hg": {"Vzz_1e21_V_per_m2": -7.11, "asymmetry": 0.0, "Vzz_axis": "along c", "isotope": "201Hg", "quadrupole_coupling_size_MHz": 66.5, "highest_NQR_line_MHz": 33.3}, "C": {"Vzz_1e21_V_per_m2": 3.38, "asymmetry": 0.0}, "O": {"Vzz_1e21_V_per_m2": -12.5, "asymmetry": 0.92, "isotope": "17O", "quadrupole_coupling_size_MHz": 7.71, "highest_NQR_line_MHz": 2.07}}}, "structure": {"cell": {"a": 5.052, "c": 17.712}, "sites": [["Na", "6c", 0, 0, 0.1851], ["Hg", "3a", 0, 0, 0], ["C", "6c", 0, 0, 0.4177], ["O", "18f", 0.0284, 0.2682, 0.5809]], "relaxed_in": "r²SCAN", "starting_structure": "a calculated one, made by putting other elements into a structure from the Materials Project or the Crystallography Open Database and relaxing it with the learned potential PET-OMat"}, "ground_state": {"method": "r²SCAN", "program": "dft", "energy_above_hull_meV_per_atom": 15, "magnetic_order": "none"}, "notes_on_the_results": {"notes": ["Where the asymmetry is near 1, Vzz's sign and axis say little.", "The remaining notes are on the crystal's structure and ground state.", "The crystal lies 15 meV per atom above another structure of this formula, one built by analogy with a form of Na₂CuC₂O₆, in space group P2_1/c."]}, "run_times": {"this_property": ["r²SCAN single point with electric field gradients (11 atoms, 320 k-points): 12 s on 4 vCPUs (Intel Xeon)."]}}